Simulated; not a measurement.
{"formula": "C15H15N3O3S", "space_group": "P-1", "property": "relaxed structure and formation energy", "method": {"name": "r²SCAN+rVV10", "program": "dft", "known_error": "On molecular and organic crystals with hydrogen in our tests, none with a Hubbard U, it put 14 formation energies 0.1 eV per atom below their measured enthalpies, and made volumes 5% too small, on average. Its competing phases and elements may have used any of our builds. Put on one zero, their energies agreed within 0.13 meV per atom in nine of ten, but about one magnetic run in fifty ended in another state."}, "notes": ["The hull is built from a list of measured and predicted phases of these elements, in the same method. Most of those were relaxed by a learned potential and then loosely by DFT, which in a few left the potential's cell as it was.", "The formation energy leaves out zero-point energy, which matters with so much hydrogen, and in our tests those of compounds rich in N–H bonds lay 0.06 to 0.19 eV per atom below their measured enthalpies.", "The cohesive energy is relative to free atoms, and not to free molecules.", "An organic compound can lie far above the hull and still keep, since its bonds change only over high barriers.", "The groups are judged by their atoms' distances, and leave out bonds to metals.", "A label such as C1 counts that element's sites, in the structure's order.", "The formation energy is relative to graphite, H₂ molecules, O₂ molecules, N₂ molecules and orthorhombic S₈.", "Our list of phases has no other structure of this formula, so none was compared.", "In a crystal of molecules, the gap in r²SCAN+rVV10 was typically 35 to 45% narrower than by G₀W₀ in our tests."], "structure": {"cell": {"a": 8.477, "b": 8.91, "c": 10.444, "alpha": 74.4, "beta": 83.21, "gamma": 69.2}, "sites": [["C", "2i", 0.0226, 0.3062, 0.4653], ["C", "2i", 0.0206, 0.0917, 0.7901], ["C", "2i", 0.0524, 0.3414, 0.8269], ["C", "2i", 0.091, 0.1393, 0.3066], ["C", "2i", 0.0743, 0.8614, 0.6867], ["C", "2i", 0.1068, 0.1685, 0.8562], ["C", "2i", 0.1396, 0.2197, 0.383], ["C", "2i", 0.1299, 0.4205, 0.8835], ["C", "2i", 0.1442, 0.686, 0.5308], ["C", "2i", 0.1926, 0.7717, 0.6039], ["C", "2i", 0.2379, 0.0755, 0.9447], ["C", "2i", 0.2586, 0.3277, 0.9731], ["C", "2i", 0.3117, 0.1558, 0.0038], ["C", "2i", 0.4631, 0.7653, 0.4171], ["C", "2i", 0.4894, 0.4404, 0.2038], ["H", "2i", 0.0499, 0.5873, 0.2412], ["H", "2i", 0.0609, 0.3672, 0.5267], ["H", "2i", 0.089, 0.5545, 0.8591], ["H", "2i", 0.1793, 0.0777, 0.2385], ["H", "2i", 0.2695, 0.2151, 0.3769], ["H", "2i", 0.2448, 0.9054, 0.7814], ["H", "2i", 0.2357, 0.616, 0.4682], ["H", "2i", 0.2792, 0.9411, 0.9704], ["H", "2i", 0.2945, 0.6633, 0.1878], ["H", "2i", 0.3167, 0.3894, 0.0194], ["H", "2i", 0.3892, 0.6149, 0.0376], ["H", "2i", 0.4106, 0.084, 0.075], ["H", "2i", 0.3652, 0.8654, 0.3563], ["H", "2i", 0.4181, 0.2098, 0.5982], ["H", "2i", 0.4781, 0.6462, 0.3987], ["O", "2i", 0.1285, 0.84, 0.2412], ["O", "2i", 0.4031, 0.6574, 0.8558], ["O", "2i", 0.4146, 0.9139, 0.612], ["N", "2i", 0.1201, 0.9456, 0.7626], ["N", "2i", 0.3837, 0.5857, 0.1393], ["N", "2i", 0.4702, 0.4068, 0.3415], ["S", "2i", 0.4068, 0.7651, 0.5851]], "relaxed_in": "r²SCAN+rVV10", "before_relaxation": {"source": "a measured one from the Crystallography Open Database", "space_group": "P-1", "cell": {"a": 8.681, "b": 9.276, "c": 10.468, "alpha": 75.5, "beta": 83.01, "gamma": 67.83}, "sites": [["C", "2i", 0.0006, 0.3081, 0.4537], ["C", "2i", 0.0313, 0.0958, 0.7872], ["C", "2i", 0.0657, 0.3349, 0.8247], ["C", "2i", 0.0744, 0.1304, 0.3081], ["C", "2i", 0.0868, 0.8684, 0.6851], ["C", "2i", 0.1158, 0.1693, 0.8536], ["C", "2i", 0.1172, 0.2166, 0.3783], ["C", "2i", 0.1388, 0.4094, 0.8819], ["C", "2i", 0.1607, 0.6846, 0.5402], ["C", "2i", 0.2062, 0.7735, 0.6077], ["C", "2i", 0.2381, 0.0803, 0.944], ["C", "2i", 0.2611, 0.3207, 0.9708], ["C", "2i", 0.3086, 0.157, 0.0043], ["C", "2i", 0.4717, 0.7632, 0.421], ["C", "2i", 0.4853, 0.4399, 0.2047], ["H", "2i", 0.019, 0.6041, 0.2344], ["H", "2i", 0.0306, 0.3655, 0.5009], ["H", "2i", 0.1054, 0.5201, 0.8603], ["H", "2i", 0.1547, 0.0706, 0.2554], ["H", "2i", 0.2264, 0.2123, 0.3742], ["H", "2i", 0.2294, 0.9143, 0.7866], ["H", "2i", 0.2404, 0.6198, 0.4906], ["H", "2i", 0.2732, 0.9695, 0.9646], ["H", "2i", 0.3078, 0.642, 0.1894], ["H", "2i", 0.3124, 0.371, 0.0087], ["H", "2i", 0.3852, 0.6101, 0.0594], ["H", "2i", 0.3884, 0.0974, 0.0677], ["H", "2i", 0.4, 0.8605, 0.3677], ["H", "2i", 0.4149, 0.2434, 0.5953], ["H", "2i", 0.4594, 0.6737, 0.399], ["O", "2i", 0.1155, 0.8379, 0.2415], ["O", "2i", 0.4076, 0.6534, 0.8559], ["O", "2i", 0.428, 0.9009, 0.6186], ["N", "2i", 0.1299, 0.955, 0.7578], ["N", "2i", 0.3805, 0.5805, 0.144], ["N", "2i", 0.4631, 0.4062, 0.3419], ["S", "2i", 0.4176, 0.761, 0.589]]}}, "values": {"formation_energy_eV_per_atom": -0.175, "energy_above_hull_meV_per_atom": 220, "cohesive_energy_eV_per_atom": 4.95, "band_gap_eV": 3.38, "gap_is_direct": false, "least_direct_gap_eV": 3.42, "density_g_per_cm3": 1.48, "volume_Å3_per_atom": 9.6, "magnetic_order": "none", "covalent_groups_of_non_metals_per_formula_unit": {"C15H15N3O3S": 1}, "dimensions_of_bonding": 0, "is_polar": false, "nearest_neighbours_Å": {"H–N": 1.01, "C–H": 1.08, "C–O": 1.23, "C–N": 1.34, "C–C": 1.38, "O–S": 1.45}, "neighbours": {"C1, C3, C4, C7, C8, C9, C11, C12 and C13": "1 H at 1.08 to 1.09 Å and 2 C at 1.38 to 1.40 Å (C–C–C 120 to 121°)", "C2": "1 O at 1.23 Å, 1 N at 1.36 Å and 1 C at 1.49 Å", "C5": "1 N at 1.39 Å and 2 C at 1.40 and 1.41 Å", "C6": "3 C (2 at 1.40 and 1 at 1.49 Å)", "C10": "2 C at 1.39 and 1.41 Å (120° apart) and 1 S at 1.78 Å", "C14": "3 H at 1.09 Å and 1 S at 1.76 Å", "C15": "1 O at 1.25 Å and 2 N at 1.34 and 1.39 Å", "H1, H2, H3, H4, H5, H7, H8, H10, H12, H13, H14 and H15": "1 C at 1.08 to 1.09 Å", "H6": "1 N at 1.01 Å, facing 1 O at 2.12 Å (N–H···O 127°)", "H9 and H11": "1 N at 1.02 Å, facing 1 O at 1.83 to 1.87 Å (N–H···O 167 to 177°)", "O1 and O2": "1 C at 1.23 to 1.25 Å", "O3": "1 S at 1.45 Å", "N1": "1 H at 1.01 Å and 2 C at 1.36 and 1.39 Å (C–N–C 125°)", "N2": "2 H at 1.02 Å (120° apart) and 1 C at 1.34 Å", "N3": "1 C at 1.39 Å and 1 S at 1.56 Å (C–N–S 114°)", "S": "1 O at 1.45 Å, 1 N at 1.56 Å (O–S–N 119°) and 2 C at 1.76 and 1.78 Å"}, "lowest_mixture_of_other_formulas": [{"formula": "C", "share_of_atoms": 0.392}, {"formula": "(NH4)2S", "space_group": "Fm-3m", "share_of_atoms": 0.297, "formation_energy_eV_per_atom": -0.377, "structure_is_from": "OQMD"}, {"formula": "(NH4)2CO3·H2O", "space_group": "Pnma", "share_of_atoms": 0.23, "formation_energy_eV_per_atom": -0.855, "structure_is_from": "OQMD"}, {"formula": "H2O", "space_group": "R-3", "share_of_atoms": 0.081, "formation_energy_eV_per_atom": -1.067, "structure_is_from": "the Materials Project"}], "energy_above_that_mixture_meV_per_atom": 220}, "measured": ["Measured at 296 K: a = 8.681 Å, b = 9.276 Å, c = 10.468 Å, α = 75.50°, β = 83.01° and γ = 67.83° (Oh et al., ACS omega, 2022; COD 4519311). The relaxed volume is 6.0% smaller. In the measured cell, the relaxed fractional coordinates put every atom but H within 0.24 Å of its measured place, and every H within 0.41 Å. A measured place of H is often rough, above all where it was found with X-rays, which hardly see H and put it too near the atom that it is bonded to."], "notes_on_the_results": {"notes": ["DFT reaches this structure both by itself and after a learned potential has taken the relaxation's first steps. No distortion of lower symmetry was looked for, except any that an order of spins or orbitals brings, so the crystal may be unstable against one.", "Its volume ends 6% smaller than in the measured structure from which it began. The calculation leaves out thermal and zero-point expansion.", "The strongest bonds, judged by their lengths, form separate C₁₅H₁₅O₃N₃S groups, and the shortest contact between those is H–O at 1.83 Å. Between atoms other than H it is O–N at 2.85 Å.", "No moments survive from a start with parallel spins.", "The band gap is indirect, from the zone-boundary point k = (0.5, 0.5, 0) to the zone-boundary point k = (0, 0.5, 0.5). The least direct gap lies at the zone-boundary point k = (0, 0.5, 0.5). Here k is in the reciprocal axes of the conventional cell."]}, "run_times": {"relaxation_and_ground_state": ["The learned potential PET-MAD, first guess at the structure, which DFT may not use (74 atoms): 48 s on 4 vCPUs (Intel Xeon).", "r²SCAN+rVV10 single point, 2 runs (74 atoms, 18 k-points, spin-polarised): 14 to 17 s each on 16 vCPUs (AMD EPYC).", "r²SCAN+rVV10 relaxation, 4 runs (74 atoms): from 19 s (12 k-points, 6 steps) to 59 s (64 k-points, 2 steps) on 16 vCPUs, summing to 3.1 min.", "r²SCAN+rVV10 single point with band energies, 3 runs (74 atoms, 18 k-points): from 14 s (bands at 30 k-points) to 19 s (bands at 64 k-points) on 16 vCPUs (AMD EPYC), summing to 48 s.", "Together these used 74 vCPU-minutes."]}}